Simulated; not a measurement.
{"molecule": "CaBr", "what": "The cross section and rate for the ionisation of calcium monobromide by electrons, with its polarisability, in the gas", "formula": "BrCa", "about": "Each species is calculated as one molecule in vacuum, in its lowest form found. Molecules are chosen to fill series, and some have never been made.", "series": ["The ions of MBr, in the gas", "The ions of CaX, in the gas"], "method": {"structure": "The lowest form found of the neutral, a doublet, from starts that the learned potential OrbMol-v2 proposed. It was relaxed in ωB97X-D3(BJ), in PySCF.", "cross_section": "The binary-encounter-Bethe (BEB) model of Kim and Rudd (Phys. Rev. A 50, 3954), a formula with no fitted constant, on the binding and kinetic energies of Hartree–Fock orbitals from PySCF 2.15.1. Those are in def2-TZVP. The level with the largest share (94%) of the orbital that ωB97X-D3(BJ)'s ion lacks is moved to ωB97M-V's vertical ionisation energy, as is any that lies above that, and the others keep Hartree–Fock's energies, which are often too deep. The rates depend strongly on those levels, so they're rougher than the peak. It's the total over all the ions that a collision gives, but leaves out excitation followed by autoionisation. Orbitals of like energies are listed together. Atoms beyond Ne have that basis uncontracted, and SBKJC core potentials, after Huo and Kim (Chem. Phys. Lett. 319, 576). Ionisation from those cores is left out.", "on_G₀W₀'s_levels": "The same sum, on ωB97X-D3(BJ)'s orbitals in that basis, with their binding energies from PySCF's G₀W₀ (density-fitted, by analytic continuation), and with no level moved. Each estimates a band of the photoelectron spectrum, without spin–orbit coupling, though beyond about 20 eV a real band often breaks up into satellites. Levels that DFT puts deeper than 40 eV only keep DFT's energies, and are marked so. A level's make-up is Löwdin's, in the free atoms' orbitals. Each spin has levels of its own, which only roughly stand for the ion's multiplets.", "dipole_and_polarisability": "ωB97M-V without its VV10 term, in PySCF, with all electrons in x2c-TZVPPall and diffuse functions. The polarisability is the electronic part alone, from the dipole in small static fields."}, "checks_against_measurements": ["On 13 measured peak cross sections of main-group molecules (etchants, CO2 and halides of Si, Ga, Ge and Sn), BEB on Hartree–Fock's levels is off by a mean of 1.54 Å² (20.6%), and it misses the limits that were set beforehand (20% in values, 50% in their differences, and 85% of those with the right sign). Its mean signed error is -9.8%, and its largest is 3.71 Å². Its differences between related molecules are 38% off, and 10 of the 11 that are clearly not zero have the right sign. On those 13, BEB on G₀W₀'s levels is off by 22.7%, and misses the limits too. On 7 more (alcohols, oxides of nitrogen and C2H2), which are too few to judge, the two are off by 12.5% and 20.6%, or 16.1% and 19.5% with a rough value for SiMe4.", "The rates, and the cross sections away from the peak, aren't checked.", "On 240 measured photoelectron bands up to 20 eV, of 50 small closed-shell molecules with no metal (matched in order), G₀W₀ is off by a mean of 0.24 eV (1.6%) and at most 1.0 eV, which passes the limit of 3% that was set beforehand. On 58 measured first bands of closed shells, many with heavy atoms, G₀W₀ is off by a mean of 0.15 eV (1.3%) and at most 0.5 eV, which passes the limit of 3% that was set beforehand. Radicals' aren't checked.", "On 16 measured polarisabilities (of hydrides, halides, three metallocenes and OsO4), ωB97M-V is off by a mean of 0.31 Å³ (3.6%), which passes the limit of 6% that was set beforehand, as do its trends. It had no case like this one, so this counts as unchecked."], "vertical_ionisation_energy_eV": {"ωB97M-V": 5.94, "PBE0-D3(BJ)": 6.04, "r²SCAN-D4": 5.93, "B2GP-PLYP-D3(BJ)": 6.07, "CCSD(T)": 6.06}, "Hartree–Fock_orbitals_[binding_eV,kinetic_eV,electrons]": [[6.1, 3.4, 1, "moved to the ionisation energy"], [10.3, 16.6, 4], [11.1, 17.4, 2], [26.2, 13.1, 2]], "BEB_cross_section_Å²": {"8 eV": 1.25, "10 eV": 2.16, "12 eV": 3.48, "15 eV": 5.4, "20 eV": 7.42, "30 eV": 9.09, "50 eV": 9.45, "70 eV": 8.84, "100 eV": 7.79, "200 eV": 5.4, "500 eV": 2.87, "1000 eV": 1.67}, "its_peak": {"eV": 42, "Å²": 9.53}, "BEB_rate_coefficient_for_Maxwellian_electrons_m³_per_s": {"kT = 2 eV": {"value": 2.8e-15, "with_the_methods'_highest_and_lowest_ionisation_energies": [2.5e-15, 2.8e-15]}, "kT = 3 eV": {"value": 1.1e-14, "with_the_methods'_highest_and_lowest_ionisation_energies": [1e-14, 1.1e-14]}, "kT = 5 eV": {"value": 3.7e-14, "with_the_methods'_highest_and_lowest_ionisation_energies": [3.6e-14, 3.8e-14]}, "kT = 10 eV": {"value": 1.1e-13, "with_the_methods'_highest_and_lowest_ionisation_energies": [1.1e-13, 1.1e-13]}}, "on_G₀W₀'s_levels": {"G₀W₀_levels_[binding_eV,kinetic_eV,electrons,make-up]": [[6.3, 3.7, 1, "81% Ca 4s"], [9.9, 16.8, 4, "98% Br 4p"], [10.7, 17.6, 2, "94% Br 4p"], [22.3, 13.4, 2, "97% Br 4s"]], "BEB_cross_section_Å²": {"8 eV": 0.905, "10 eV": 1.77, "12 eV": 3.33, "15 eV": 5.34, "20 eV": 7.45, "30 eV": 9.31, "50 eV": 9.76, "70 eV": 9.15, "100 eV": 8.06, "200 eV": 5.6, "500 eV": 2.97, "1000 eV": 1.73}, "its_peak": {"eV": 43, "Å²": 9.83}, "BEB_rate_coefficient_for_Maxwellian_electrons_m³_per_s": {"kT = 2 eV": 2.3e-15, "kT = 3 eV": 9.6e-15, "kT = 5 eV": 3.6e-14, "kT = 10 eV": 1.1e-13}, "agreement": "Its first level, at 6.27 eV, is 6% above ωB97M-V's vertical ionisation energy. Its peak is 3% above that on Hartree–Fock's levels, and its rate at kT = 3 eV is 11% below theirs."}, "in_ωB97M-V": {"dipole_moment_D": 4.35, "mean_polarisability_Å³": 19.8}, "atoms_in_ωB97X-D3(BJ)_Å": "Ca 0.000 0.000 0.000; Br -2.128 0.668 1.274", "run_times": ["ωB97X-D3(BJ) relaxations of a neutral species, with its vibrations, and its single points in four functionals and with spin–orbit coupling, and its ions at that structure, its Hartree–Fock orbitals and its dipole in small fields, in PySCF (2 atoms): 98 s on 4 vCPUs (AMD EPYC).", "ωB97X-D3(BJ) single points of a neutral and its cation, with the neutral's Hartree–Fock orbitals and G0W0 levels, in PySCF (2 atoms): 23 s on 4 vCPUs (AMD EPYC)."]}